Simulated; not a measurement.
{"title": "Selective deposition: binding and first reactions of Mo(NMe₂)₄ [tetrakis(dimethylamido)molybdenum] on bare TiN(100)", "notation": "A star marks what is bound to the surface. NMe₂ is dimethylamido.", "series": [{"series": "Selective deposition: Mo(NMe₂)₄ [tetrakis(dimethylamido)molybdenum] on each surface", "what_changes": "the surface"}, {"series": "Selective deposition: each precursor on bare TiN(100)", "what_changes": "the precursor"}], "method": {"slab": "The slab was cut from the bulk crystal, with 4 atomic layers. The lowest 2 are held at the bulk's places. For this record DFT relaxed all but the 52 held atoms of the slab's 104 (Ti₅₂N₅₂), in a periodic cell of 10.77 by 10.77 Å at 90° (1.16 nm²) that is 27.5 Å high.", "dft": "Plane-wave PAW DFT, with a cutoff of 510 eV (around which the plane waves fade out), a 3×3 mesh of k-points centred on Γ, Gaussian smearing of 0.2 eV and a dipole correction. Each gas is one molecule in a box, at the same cutoff. Structures were converged on r²SCAN+rVV10's own forces, to 0.03 eV/Å unless a doubt says otherwise, by our optimiser, in which a learned potential only chooses the next point. Each energy is then a single point with a search for lower electronic states, magnetic ones included. The values in optB88-vdW, rev-vdW-DF2 and RPBE are such single points on r²SCAN+rVV10's structures, and not those methods' own minima or saddles. RPBE has no dispersion term, so can put a state that dispersion binds, as it does a large adsorbed molecule, far too high.", "search_for_poses": "Poses of the whole molecule were proposed by the learned potential PET-MAD-S 1.6.0 and another learned potential, from 240 starts and by brief heating. DFT relaxed 5 of the lowest. The bound state is the lowest that stayed whole, of those and of the reactions' own starts, and a lower one may exist.", "search_for_reactions": "The sorts of reaction were chosen by rule, from the molecule's groups and the face's sites. Each was searched with the potential PET-MAD (PET-MAD-S 1.6, learned from r²SCAN without spin), with D3(BJ) added, from many docked starts at a few sites of each kind and from the lowest poses, by climbing from half-made bonds and by driving them. DFT followed the likeliest paths of the likeliest sorts, going by their tops and by how firmly their products are held. A product is its own path's, and a lower one may lie at another site. A saddle has a negative curvature in DFT, and was followed down on both sides. No barrier was searched for between the gas, the bound state and a path's own start. A lower path, or another reaction altogether, may exist.", "warnings": "The optimiser's points go through the program's interface for dynamics, which can warn of a trajectory's energy whenever the search jumps to an unrelated structure. A real change of electronic state at a given structure shows against its single point, and is then listed as a doubt.", "states": "All of these are r²SCAN+rVV10's, unless a key names another method. An atom's number is its place in the cell, and a bonded neighbour is any atom within about 1.3 times the sum of the covalent radii, which at a saddle can be a mere contact. Energies count from the surface before the step, with any arriving gas far away. An imaginary wavenumber is from DFT's curvature along a direction that the optimiser's model gave, so its size is a lower limit. Atoms' moments are Hirshfeld's. Where a molecule has no bound empty level, its LUMO is a state of its box. A d band's centre is taken from 10 eV below the Fermi level to 5 eV above. The dipole is the whole cell's, and is positive where its positive end is on top. Lists of vibrations hold the other atoms still, and so can give a smaller imaginary one. Positions are those of the molecule and the atoms that hold it, with the vacuum along +z."}, "known_errors": ["This method's transition states missed our check against measurements: r²SCAN+rVV10 put 18 of 19, mostly of small molecules on silicon and metals, lower against the gas than experiments do, and was off by 0.38 eV on average (76% of their mean size, or 3.7 decades in a rate at 250 °C), and rev-vdW-DF2 by 0.30 eV (59%). A second check judged r²SCAN+rVV10's mean errors by pass marks that we fixed beforehand. Its measurements are mostly of small molecules, and its desorptions mostly of weakly bound ones, near 200 K. The 55 free-energy barriers to desorption from metals were 22% off, mostly too high, which passes, but is no better than guessing one value for all (rev-vdW-DF2 was 30% off, mostly too low, and misses). Without Au and Ag r²SCAN+rVV10's error is 32%, which would miss. The 31 on bare oxides and graphite were 18% off, which passes (rev-vdW-DF2 was 29% off, and misses). The 20 prefactors of desorption were 1.5 decades off, mostly too high, which only just passes, but is no better than guessing one value for all. The 16 free-energy barriers to a first reaction on metals were 26% off, mostly too low, which misses (rev-vdW-DF2 was 26% off, mostly too low, and misses). The 14 free-energy barriers to a layer's decomposition on metals were 51% off, mostly too high, which misses, and is no better than guessing one value for all (rev-vdW-DF2 was 50% off, and misses). The worst was four times too high, in a perfect layer that left its fragments no free site, and 3 more layers gave no value. The 10 chances that a precursor reacts at a collision were 4.2 decades off, too high in 8, which misses, and is no better than guessing one value for all (rev-vdW-DF2 was 4.0 decades off, too high in 8, and misses). About half of those references are our estimates from the dose that saturates a face, whereas the calculation is for its best site. The 12 chances that H₂ or CH₄ reacts at a collision with a metal were 1.6 decades off, too high in 12, which passes (rev-vdW-DF2 was 1.0 decades off, too high in 10, and passes). The 43 full layers' densities were 27% off, which misses. On metals the outcome was right for 42 of 43 molecules that react on heating, and 18 of 27 that leave whole, which misses. Another 5 of its slowest cases hadn't ended. No rate was checked for a precursor of Mo, Ru or Hf, on a native oxide, or for any precursor on a layer.", "In r²SCAN+rVV10, 39 bound states moved by 0.02 eV on average (1% of the binding), and by 0.2 eV at most. The tops of 34 fastest reactions moved by 0.11 eV (11% of the barrier): four were lower by 0.1 to 0.5 eV, and three were higher, the worst by 0.8 and 1.2 eV. Once a slower reaction's top fell by 0.5 eV, which made it the fastest. Both searches share their potentials and their rules for sites, so they can miss the same path.", "Outside the rates, energies are electronic ones, extrapolated to no smearing, with no zero-point, thermal or entropy terms and no spin–orbit coupling. They hold for this slab and coverage, and the slab's size wasn't varied for this case.", "The face is one ideal slab, without steps, defects or impurities other than any that its description names, and it carries one such molecule in each cell.", "These are calculated steps on ideal slabs, and no forecast of whether or where a film grows, even where the methods agree. A rule that we built on such steps called 22 of 50 published cases of selective deposition rightly (44%), where always saying “no selectivity” gets 25."], "doubts": ["Some of these results are doubtful; see the notes after them."], "binding": {"value": {"quantity": "adsorption energy, which is negative where it binds. With its sign turned it's the barrier to desorption, if none lies in the way of adsorption", "eV": {"r²SCAN+rVV10": -3.27, "optB88-vdW": -2.83, "rev-vdW-DF2": -2.51, "RPBE": 0.73}, "agreement": "The slab's 3 methods with dispersion agree on the sign, and span 0.76 eV, or 23% of r²SCAN+rVV10's value. RPBE, without dispersion, has the opposite sign to r²SCAN+rVV10."}, "relaxed_poses_above_the_lowest_in_r²SCAN+rVV10_eV": "0.00, 0.00, 0.00, 0.08, 0.88. These are the relaxations' own energies, before any search for a lower magnetic state.", "held_by": "1 bond between its Mo and the face's N and 3 bonds between its N and the face's Ti", "shortest_distances_Å": {"its Mo to the face's N": 2.13, "its N to the face's Ti": 2.14}, "its_most_stretched_bond": "Mo–N, by 17%", "states": {"the surface alone": {"bonded_neighbours_Å": {"Ti79": "N66 2.00, N104 2.12, N101 2.12, N92 2.12, N102 2.12", "N92": "Ti80 2.12, Ti83 2.12, Ti84 2.12, Ti79 2.12, Ti58 2.16"}, "bader_charges_e": {"Ti79": 1.84, "N92": -1.78}, "work_function_eV": 2.79, "d_band_centres_from_the_fermi_level_eV": {"Ti79": 0.6}, "dipole_e_Å": -0.14}, "the free molecule": {"bonded_neighbours_Å": {"Mo105": "N107 1.94, N134 1.94, N116 1.94, N125 1.94", "N134": "C135 1.45, C133 1.45, Mo105 1.94"}, "bader_charges_e": {"Mo105": 1.87, "N134": -1.13}, "homo_lumo_gap_eV": {"r²SCAN+rVV10": 1.8}}, "the bound molecule": {"bonded_neighbours_Å": {"Ti79": "N101 2.10, N102 2.12, N134 2.14, N104 2.14, N92 2.14, N66 2.17", "N92": "Ti58 2.06, Ti83 2.14, Ti79 2.14, Ti84 2.15, Ti80 2.18, Mo105 2.13", "Mo105": "N125 2.05, N92 2.13, N116 2.25, N134 2.26, N107 2.27", "N134": "C135 1.46, C133 1.46, Ti79 2.14, Mo105 2.26"}, "bader_charges_e": {"Ti79": 1.92, "N92": -1.86, "Mo105": 1.5, "N134": -1.2, "sum over the atoms from the gas": -0.8}, "moments_muB": {"cell": 2.09, "Ti79": -0.01, "N92": 0.02, "Mo105": 1.76, "N134": 0.02}, "work_function_eV": 2.92, "dipole_e_Å": -0.25}}, "vibrations": {"method": "r²SCAN+rVV10, harmonic, with imaginary wavenumbers written as negative", "moving_atoms": "C8H24MoN5", "zero_point_energy_less_the_reactants_eV": 0.11, "wavenumbers_per_cm": [3194, 3190, 3147, 3089, 3085, 3075, 3060, 3058, 3011, 3010, 2998, 2996, 2976, 2975, 2949, 2947, 2923, 2908, 2901, 2891, 2881, 2878, 2842, 2838, 1521, 1512, 1503, 1492, 1491, 1484, 1481, 1478, 1472, 1470, 1462, 1461, 1459, 1453, 1449, 1442, 1440, 1426, 1424, 1422, 1411, 1400, 1397, 1389, 1248, 1219, 1215, 1213, 1161, 1145, 1143, 1136, 1130, 1124, 1112, 1109, 1089, 1084, 1084, 1079, 1056, 1033, 1031, 1025, 960, 935, 924, 922, 581, 562, 535, 525, 520, 510, 488, 478, 475, 446, 386, 379, 376, 364, 345, 311, 289, 289, 287, 282, 267, 255, 251, 248, 237, 232, 221, 203, 187, 182, 179, 159, 158, 142, 131, 117, 102, 95, 79, 60, 56, 50]}, "positions_Å": "Ti58 11.19 8.68 10.37; N66 9.12 8.29 10.26; Ti79 9.08 8.29 12.43; Ti80 10.76 10.83 12.31; Ti83 11.60 6.60 12.47; Ti84 13.29 9.13 12.43; N92 11.18 8.70 12.43; N101 7.02 7.87 12.35; N102 8.68 10.38 12.33; N104 9.51 6.20 12.34; Mo105 11.23 8.46 14.55; C106 12.95 5.72 15.09; N107 11.67 6.24 14.61; C108 10.69 5.27 15.09; H109 13.07 4.67 14.77; H110 13.03 5.72 16.18; H111 13.78 6.29 14.69; H112 9.71 5.48 14.69; H113 10.62 5.24 16.18; H114 10.99 4.25 14.77; C115 13.33 10.58 15.17; N116 13.34 9.25 14.56; C117 14.47 8.58 15.20; H118 12.46 11.16 14.86; H119 14.23 11.16 14.87; H120 13.35 10.51 16.26; H121 14.24 8.27 16.23; H122 14.78 7.69 14.65; H123 15.34 9.25 15.23; C124 11.38 7.70 17.60; N125 11.18 8.70 16.58; C126 10.93 9.97 17.23; H127 10.51 7.61 18.26; H128 11.58 6.72 17.16; H129 12.24 7.95 18.26; H130 10.04 9.93 17.88; H131 10.77 10.76 16.49; H132 11.77 10.27 17.88; C133 8.47 9.61 15.17; N134 8.98 8.38 14.56; C135 8.19 7.32 15.19; H136 8.49 9.54 16.26; H137 7.42 9.79 14.88; H138 9.06 10.48 14.86; H139 8.25 6.38 14.64; H140 7.13 7.61 15.23; H141 8.53 7.13 16.22"}, "reactions": [{"sort": "scission of one of its C–H bonds on the face's metal atoms", "equation": "Mo(NMe₂)₄ → C₈H₂₃MoN₄* + H*, by C–H scission, on the face's metal atoms", "reacting_bonds": {"where_the_path's_search_began": "at a C bonded to three H and one N, with the molecule's H brought to a Ti atom bonded to five N, and its C to a Ti atom bonded to five N", "bonds_to_break": ["C115–H118"], "pairs_that_the_search_drew_together": ["H118–Ti82", "C115–Ti91"]}, "outcome": "One saddle was found on the path.", "doubts": ["Some of these results are doubtful; see the notes after them."], "values": [{"quantity": "barrier, from the bound molecule to the highest saddle", "eV": {"r²SCAN+rVV10": 0.31, "optB88-vdW": 0.16, "rev-vdW-DF2": 0.07, "RPBE": 0.29}, "agreement": "The slab's 3 methods with dispersion span 0.24 eV, or 77% of r²SCAN+rVV10's value."}, {"quantity": "energy of the highest saddle, from the reactants apart", "eV": {"r²SCAN+rVV10": -2.96, "optB88-vdW": -2.67, "rev-vdW-DF2": -2.44, "RPBE": 1.02}, "agreement": "The slab's 3 methods with dispersion agree on the sign, and span 0.52 eV, or 18% of r²SCAN+rVV10's value. RPBE, without dispersion, has the opposite sign to r²SCAN+rVV10."}, {"quantity": "reaction energy with all the products on the surface, from the reactants apart", "eV": {"r²SCAN+rVV10": -3.65, "optB88-vdW": -3.36, "rev-vdW-DF2": -3.09, "RPBE": 0.38}, "agreement": "The slab's 3 methods with dispersion agree on the sign, and span 0.56 eV, or 15% of r²SCAN+rVV10's value. RPBE, without dispersion, has the opposite sign to r²SCAN+rVV10."}], "states": [{"state": "the path's start", "is": "a minimum", "energy_eV": -3.27, "lengths_Å": {"C115–H118": 1.09, "H118–Ti82": 3.08, "C115–Ti91": 3.1}, "bonded_neighbours_Å": {"Ti82": "N69 2.03, N94 2.06, N103 2.12, N95 2.12, N104 2.18", "Ti91": "N100 2.10, N103 2.12, N116 2.14, N101 2.14, N104 2.15, N78 2.17", "C115": "H118 1.09, H120 1.10, H119 1.11, N116 1.46", "H118": "C115 1.09"}, "bader_charges_e": {"Ti82": 1.76, "Ti91": 1.92, "C115": 0.37, "H118": -0.01, "sum over the atoms from the gas": -0.8}, "moments_muB": {"cell": 2.08, "Ti82": 0.26, "Ti91": -0.01, "C115": 0.03, "H118": 0.02}, "work_function_eV": 2.92, "dipole_e_Å": -0.25, "other_bonds_since_the_reactants": "Ti79–N107, Ti83–N134, Ti91–N116 and N104–Mo105 formed"}, {"state": "the saddle", "is": "a saddle", "energy_eV": -2.96, "lengths_Å": {"C115–H118": 1.37, "H118–Ti82": 2.46, "C115–Ti91": 3.03}, "imaginary_wavenumber_per_cm": 687, "bonded_neighbours_Å": {"Ti82": "N69 2.04, N94 2.08, N95 2.11, N104 2.15, N103 2.15", "Ti91": "N100 2.09, N101 2.12, N103 2.13, N116 2.16, N78 2.16, N104 2.16", "C115": "H120 1.09, H119 1.09, H118 1.37, N116 1.42, Mo105 2.26", "H118": "C115 1.37, Mo105 1.82"}, "bader_charges_e": {"Ti82": 1.83, "Ti91": 1.91, "C115": 0.28, "H118": -0.19, "sum over the atoms from the gas": -0.95}, "work_function_eV": 2.86, "dipole_e_Å": -0.2, "other_bonds_since_the_reactants": "Ti79–N107, Ti83–N134, Ti91–N116, N104–Mo105, Mo105–C115 and Mo105–H118 formed"}, {"state": "the path's end", "is": "a minimum", "energy_eV": -3.65, "lengths_Å": {"C115–H118": 2.26, "H118–Ti82": 2.06, "C115–Ti91": 3.0}, "bonded_neighbours_Å": {"Ti82": "H118 2.06, N94 2.10, N69 2.10, N95 2.12, N104 2.13, N103 2.15", "Ti91": "N100 2.10, N101 2.12, N103 2.13, N116 2.13, N78 2.16, N104 2.17", "C115": "H119 1.09, H120 1.09, N116 1.40, Mo105 2.16", "H118": "Mo105 1.75, Ti82 2.06"}, "bader_charges_e": {"Ti82": 1.87, "Ti91": 1.91, "C115": 0.25, "H118": -0.42, "sum over the atoms from the gas": -1.11}, "work_function_eV": 2.97, "dipole_e_Å": -0.28, "other_bonds_since_the_reactants": "Ti79–N107, Ti83–N134, Ti91–N116, N104–Mo105, Mo105–C115 and Mo105–H118 formed, and Mo105–N107 parted"}], "vibrations_at_its_top": {"method": "r²SCAN+rVV10, harmonic, with imaginary wavenumbers written as negative", "moving_atoms": "C8H24MoN5", "zero_point_energy_less_the_reactants_eV": 0.02, "wavenumbers_per_cm": [3211, 3203, 3121, 3118, 3101, 3080, 3061, 3038, 3005, 2998, 2996, 2986, 2984, 2983, 2945, 2944, 2940, 2931, 2925, 2907, 2896, 2814, 2791, 1771, 1530, 1505, 1501, 1492, 1484, 1483, 1478, 1475, 1473, 1470, 1465, 1462, 1456, 1451, 1448, 1440, 1423, 1416, 1415, 1410, 1393, 1386, 1246, 1243, 1231, 1218, 1211, 1190, 1151, 1144, 1141, 1132, 1124, 1121, 1116, 1111, 1088, 1083, 1077, 1048, 1035, 1030, 1018, 964, 956, 936, 915, 689, 624, 574, 547, 536, 518, 517, 513, 488, 474, 470, 405, 397, 371, 368, 361, 335, 326, 314, 296, 294, 282, 276, 272, 262, 248, 246, 232, 211, 192, 189, 183, 169, 157, 146, 138, 118, 109, 96, 71, 67, 58, -692]}, "positions_Å": {"the saddle": "N69 9.94 4.16 10.27; N78 7.46 5.80 10.25; Ti79 9.12 8.27 12.52; Ti82 9.97 4.11 12.31; Ti83 11.65 6.62 12.42; Ti91 7.41 5.80 12.41; N94 10.35 2.07 12.42; N95 12.03 4.54 12.32; N100 5.36 5.38 12.36; N101 7.02 7.88 12.34; N103 7.86 3.71 12.32; N104 9.53 6.21 12.42; Mo105 9.50 6.38 14.58; C106 9.96 9.79 15.03; N107 9.13 8.66 14.60; C108 7.78 8.96 15.09; H109 10.20 9.77 16.10; H110 9.42 10.73 14.84; H111 10.91 9.82 14.50; H112 7.09 8.18 14.81; H113 7.43 9.92 14.67; H114 7.75 9.09 16.18; C115 8.22 4.57 15.06; N116 7.45 5.65 14.56; C117 6.28 5.94 15.38; H118 9.55 4.56 14.70; H119 8.04 3.61 14.57; H120 8.19 4.46 16.14; H121 6.57 6.15 16.42; H122 5.73 6.80 14.99; H123 5.58 5.09 15.38; C124 9.52 7.47 17.56; N125 9.67 6.38 16.62; C126 10.08 5.22 17.39; H127 10.45 7.65 18.12; H128 9.24 8.39 17.07; H129 8.75 7.25 18.32; H130 10.98 5.44 17.99; H131 10.31 4.37 16.75; H132 9.30 4.91 18.11; C133 12.45 5.41 15.12; N134 11.78 6.57 14.54; C135 12.44 7.72 15.15; H136 11.97 4.48 14.83; H137 12.48 5.47 16.21; H138 13.52 5.37 14.79; H139 12.18 8.64 14.64; H140 13.53 7.60 15.11; H141 12.15 7.82 16.21", "the path's end": "N69 9.94 4.15 10.28; N78 7.46 5.80 10.25; Ti79 9.11 8.29 12.50; Ti82 9.96 4.13 12.38; Ti83 11.66 6.62 12.41; Ti91 7.41 5.79 12.41; N94 10.35 2.07 12.40; N95 12.04 4.54 12.31; N100 5.36 5.38 12.35; N101 7.02 7.87 12.35; N103 7.86 3.71 12.31; N104 9.54 6.22 12.41; Mo105 9.53 6.16 14.58; C106 9.90 9.74 15.05; N107 9.09 8.61 14.60; C108 7.75 8.90 15.11; H109 10.14 9.70 16.12; H110 9.35 10.68 14.88; H111 10.85 9.81 14.51; H112 7.04 8.16 14.79; H113 7.41 9.89 14.75; H114 7.73 8.96 16.21; C115 8.09 4.62 15.09; N116 7.37 5.69 14.54; C117 6.22 6.08 15.34; H118 10.24 4.57 14.37; H119 8.07 3.68 14.54; H120 7.97 4.49 16.16; H121 6.51 6.36 16.36; H122 5.67 6.92 14.90; H123 5.51 5.24 15.39; C124 9.60 7.24 17.53; N125 9.74 6.14 16.60; C126 10.06 4.95 17.35; H127 10.50 7.37 18.15; H128 9.41 8.17 17.00; H129 8.76 7.06 18.23; H130 10.97 5.10 17.97; H131 10.24 4.10 16.69; H132 9.26 4.68 18.06; C133 12.55 5.38 15.09; N134 11.78 6.48 14.53; C135 12.35 7.67 15.17; H136 12.18 4.41 14.77; H137 12.53 5.41 16.19; H138 13.62 5.47 14.81; H139 12.02 8.58 14.68; H140 13.45 7.64 15.13; H141 12.06 7.72 16.23"}, "notes_on_the_results": {"doubts": ["By the path's end, Ti79–N107, N104–Mo105, Mo105–C115 and Mo105–H118 formed, and Mo105–N107 parted too. The energies include that.", "A lower electronic state turned up at the path's start, and was relaxed there. The path itself was followed in a higher one.", "In the saddle the molecule comes within 2.9 Å of its periodic image, so the values are those of a crowded layer."]}}, {"sort": "scission of its Mo–NMe₂ bond", "equation": "Mo(NMe₂)₄ → Mo(NMe₂)₃* + NMe₂*", "reacting_bonds": {"where_the_path's_search_began": "with only the ligand brought to a Ti atom bonded to five N", "bonds_to_break": ["Mo105–N107"], "pairs_that_the_search_drew_together": ["N107–Ti89"]}, "outcome": "One saddle was found on the path.", "doubts": ["Some of these results are doubtful; see the notes after them."], "values": [{"quantity": "barrier, from the bound molecule to the highest saddle", "eV": {"r²SCAN+rVV10": 0.94, "optB88-vdW": 0.69, "rev-vdW-DF2": 0.67, "RPBE": 0.87}, "agreement": "The slab's 3 methods with dispersion span 0.27 eV, or 29% of r²SCAN+rVV10's value."}, {"quantity": "energy of the highest saddle, from the reactants apart", "eV": {"r²SCAN+rVV10": -2.33, "optB88-vdW": -2.14, "rev-vdW-DF2": -1.83, "RPBE": 1.6}, "agreement": "The slab's 3 methods with dispersion agree on the sign, and span 0.50 eV, or 21% of r²SCAN+rVV10's value. RPBE, without dispersion, has the opposite sign to r²SCAN+rVV10."}, {"quantity": "reaction energy with all the products on the surface, from the reactants apart", "eV": {"r²SCAN+rVV10": -3.15, "optB88-vdW": -2.95, "rev-vdW-DF2": -2.64, "RPBE": 0.61}, "agreement": "The slab's 3 methods with dispersion agree on the sign, and span 0.51 eV, or 16% of r²SCAN+rVV10's value. RPBE, without dispersion, has the opposite sign to r²SCAN+rVV10."}], "states": [{"state": "the saddle", "is": "a saddle", "energy_eV": -2.33, "lengths_Å": {"Mo105–N107": 3.57, "N107–Ti89": 2.2}, "imaginary_wavenumber_per_cm": 159, "bonded_neighbours_Å": {"Ti89": "N101 2.04, N102 2.08, N76 2.19, N107 2.20, N97 2.20, N98 2.24", "Mo105": "N125 1.98, N98 2.04, N116 2.12, N134 2.19, C126 2.61", "N107": "C106 1.45, C108 1.45, Ti89 2.20"}, "bader_charges_e": {"Ti89": 1.9, "Mo105": 1.33, "N107": -1.19, "sum over the atoms from the gas": -0.92}, "moments_muB": {"cell": 0.19, "Ti89": 0.0, "Mo105": 0.26, "N107": 0.0}, "work_function_eV": 2.48, "dipole_e_Å": 0.05, "other_bonds_since_the_reactants": "Ti85–N134, Ti90–N116 and N98–Mo105 formed"}, {"state": "the path's end", "is": "a minimum", "energy_eV": -3.15, "lengths_Å": {"Mo105–N107": 5.21, "N107–Ti89": 3.83}, "bonded_neighbours_Å": {"Ti89": "N76 2.00, N101 2.05, N102 2.11, N97 2.12, N98 2.18", "Mo105": "N125 1.95, N98 2.04, N116 2.15, N134 2.18, C126 2.53", "N107": "C108 1.44, C106 1.44, Ti79 1.98"}, "bader_charges_e": {"Ti89": 1.8, "Mo105": 1.26, "N107": -1.17, "sum over the atoms from the gas": -0.98}, "work_function_eV": 2.38, "dipole_e_Å": 0.11, "other_bonds_since_the_reactants": "Ti79–N107, Ti85–N134, Ti90–N116 and N98–Mo105 formed"}], "notes_on_the_results": {"doubts": ["At the path's start Mo105–N107 parted already. No saddle was located for that, and one may lie higher.", "A lower electronic state turned up at the path's start, and was relaxed there. The path itself was followed in a higher one.", "In the saddle the molecule comes within 2.2 Å of its periodic image, so the values are those of a crowded layer.", "The single point of the saddle has a force of 0.09 eV/Å, where the run that made its structure had 0.02. That run had no spin, and the single point has moments."]}}], "other_sorts_that_were_searched": [{"sort": "scission of one of its C–H bonds at the face's N", "equation": "Mo(NMe₂)₄ → C₈H₂₃MoN₄* + H*, by C–H scission, with the H going to the face's N", "outcome": "The potential ranked it behind those above, so DFT didn't follow it."}], "rates": {"about": "Rates are by transition-state theory, from each named method's energies on r²SCAN+rVV10's structures, with a value for each temperature. The spread is the range of the methods' logarithms. rev-vdW-DF2 and optB88-vdW are close kin, so their agreement shows little. Gases are ideal, with their translation, rigid rotation, symmetry number and spin. Calculated vibrations are r²SCAN+rVV10's harmonic ones, of the whole molecule and of the surface's light atoms that it engages. A small imaginary one counts as real, and any under 50 cm⁻¹ is raised to that. Estimated vibrations come from a rule of ours, which turns a gas's rigid motions into soft vibrations and is fitted to calculated ones, so their prefactors are only typical ones. On 919 calculated states, most of them outside that fit, it misses the free energy's thermal part by 12% on average (about 13-fold in a rate at 280 °C), and by far more with bulky ligands, so it's shifted to match a like calculated state where there is one. Every site is taken to cover 0.2 nm², to match the calculated one, to ignore its neighbours and to trap each molecule that strikes it while it's empty. Desorption follows from that by detailed balance. “At once” marks a constant over kT/h, about 10¹³ s⁻¹, where this theory fails and no spread is given. A reaction's rate is how fast an unreacted site is converted for good, if that were its only reaction. A product can fall back until its by-product leaves, or until a further step uses it up, which is assumed to take a second. Only the time that a site spends unreacted is counted, so a rate can exceed that step's. An H atom that splits off an arriving molecule on a metal is assumed not to return. The rate includes the wait for a molecule, so it can't exceed the collisions, and methods that all reach that limit may still differ on the barrier. Tunnelling, other conformers and a weakly bound molecule's free gliding are left out, so the spread isn't the whole error. These are single steps on an ideal face, and not rates of growth.", "celsius": [150, 250, 350, 450], "gas_pressure_Pa": 10, "log10_collisions_with_a_site_per_second": [4.2, 4.1, 4.1, 4.1], "the_whole_molecule": {"vibrations": "calculated", "entropy_of_adsorption_J_per_mol_K_at_250_C_and_1_bar": -276, "desorption": {"log10_prefactor_per_second_at_250_C": 22.4, "arrhenius_activation_energy_eV_at_250_C": {"r²SCAN+rVV10": 3.17, "rev-vdW-DF2": 2.4, "optB88-vdW": 2.73}, "log10_rate_constant_per_second": {"r²SCAN+rVV10": [-15.4, -8.1, -3.3, 0.2], "rev-vdW-DF2": [-6.3, -0.8, 2.9, 5.6], "optB88-vdW": [-10.1, -3.9, 0.3, 3.3], "spread": [9.1, 7.3, 6.2, 5.4]}}, "log10_share_of_sites_taken_if_it_did_not_react": {"r²SCAN+rVV10": [0.0, 0.0, 0.0, 0.0], "rev-vdW-DF2": [0.0, 0.0, 0.0, -1.5], "optB88-vdW": [0.0, 0.0, 0.0, -0.1], "spread": [0.0, 0.0, 0.0, 1.5]}}, "reactions": [{"equation": "Mo(NMe₂)₄ → C₈H₂₃MoN₄* + H*, by C–H scission, on the face's metal atoms", "note": "By r²SCAN+rVV10 at 250 °C its H could return within a second, so its rate holds only if that H is carried off.", "vibrations": "calculated", "over_its_transition_state_from_the_bound_molecule": {"log10_prefactor_per_second_at_250_C": 11.7, "arrhenius_activation_energy_eV_at_250_C": {"r²SCAN+rVV10": 0.21, "optB88-vdW": 0.06}, "log10_rate_constant_per_second": {"r²SCAN+rVV10": [9.2, 9.7, 10.0, 10.3], "rev-vdW-DF2": [12.1, 12.0, 12.0, 12.0], "optB88-vdW": [11.0, 11.1, 11.2, 11.3], "spread": [2.9, 2.3, 2.0, 1.7]}}, "log10_reverse_rate_constant_per_second": {"r²SCAN+rVV10": [5.0, 6.6, 7.6, 8.4], "rev-vdW-DF2": [5.5, 6.9, 7.9, 8.6], "optB88-vdW": [5.0, 6.5, 7.6, 8.3], "spread": [0.5, 0.4, 0.3, 0.3]}, "log10_chance_that_a_colliding_molecule_reacts_before_it_leaves": {"r²SCAN+rVV10": [0.0, 0.0, 0.0, 0.0], "rev-vdW-DF2": [0.0, 0.0, 0.0, 0.0], "optB88-vdW": [0.0, 0.0, 0.0, 0.0], "spread": [0.0, 0.0, 0.0, 0.0]}, "log10_rate_per_site_per_second_if_it_were_the_only_reaction": {"r²SCAN+rVV10": [4.2, 4.1, 4.1, 4.1], "rev-vdW-DF2": [4.2, 4.1, 4.1, 4.1], "optB88-vdW": [4.2, 4.1, 4.1, 4.1], "spread": [0.0, 0.0, 0.0, 0.0]}}, {"equation": "Mo(NMe₂)₄ → Mo(NMe₂)₃* + NMe₂*", "note": "By r²SCAN+rVV10 at 150 °C its product mostly falls back, so its rate rests on the assumed further step, and would be higher if that is quicker.", "vibrations": "calculated and estimated", "over_its_transition_state_from_the_bound_molecule": {"log10_prefactor_per_second_at_250_C": 11.7, "log10_rate_constant_per_second": {"r²SCAN+rVV10": [1.1, 3.1, 4.5, 5.5], "rev-vdW-DF2": [4.2, 5.7, 6.6, 7.4], "optB88-vdW": [4.0, 5.5, 6.5, 7.2], "spread": [3.1, 2.6, 2.1, 1.9]}}, "log10_rate_per_site_per_second_if_it_were_the_only_reaction": {"r²SCAN+rVV10": [-2.2, -2.1, -1.9, -1.8], "rev-vdW-DF2": [0.7, 0.3, 0.0, -1.6], "optB88-vdW": [0.6, 0.2, 0.0, -0.3], "spread": [2.9, 2.4, 1.9, 1.5]}}]}, "notes_on_the_results": {"doubts": ["The bound molecule comes within 2.9 Å of its periodic image, so its energy includes that contact."]}, "run_times": ["placing of the adsorbate's starts, by geometry alone: 10 s on 4 vCPUs (AMD EPYC).", "relaxations with a learned potential, and not DFT, 2 runs (141 atoms): 1 to 56 s each on one shared H100.", "anneals by molecular dynamics, and relaxations with a learned potential, and not DFT, 3 runs (141 atoms): 40 to 68 s each on one shared H100.", "search for poses with the learned potential PET-MAD-S 1.6.0 and D3 (141 atoms): 2,087 s on 16 vCPUs (AMD EPYC).", "r²SCAN+rVV10 relaxation, with the learned potential PET-MAD choosing the steps, 7 runs (104 to 141 atoms): 129 to 702 s each on 16 vCPUs (AMD EPYC).", "r²SCAN+rVV10 single point, with a search for lower electronic states, 9 runs (104 to 141 atoms): 693 to 1,946 s each on 16 vCPUs (AMD EPYC, Intel Xeon).", "r²SCAN+rVV10 relaxation of a molecule in the DFT code, with the learned potential PET-MAD choosing the steps (37 atoms): 150 s on 16 vCPUs (AMD EPYC).", "r²SCAN+rVV10 single point of a molecule in the DFT code, with a search for lower electronic states (37 atoms): 86 s on 16 vCPUs (AMD EPYC).", "r²SCAN+rVV10 relaxation, with the learned potential PET-MAD choosing the steps, 3 runs (141 atoms): 917 to 1,391 s each on 32 vCPUs (AMD EPYC, Intel Xeon).", "r²SCAN+rVV10 single point, with a search for lower electronic states, 3 runs (141 atoms): 453 to 1,347 s each on 32 vCPUs (AMD EPYC, Intel Xeon).", "search for the step's paths with the learned potential PET-MAD and D3(BJ), 3 runs (141 atoms): 4,466 to 12,847 s each on 16 vCPUs (AMD EPYC, Intel Xeon).", "r²SCAN+rVV10 search for saddles and their ends in the DFT code, with the learned potential PET-MAD choosing the steps, 2 runs (141 atoms): 4,021 to 5,970 s each on 16 vCPUs (AMD EPYC).", "rev-vdW-DF2 single point of a molecule in the DFT code, with a search for lower electronic states (37 atoms): 50 s on 16 vCPUs (AMD EPYC).", "optB88-vdW single point of a molecule in the DFT code, with a search for lower electronic states (37 atoms): 51 s on 16 vCPUs (AMD EPYC).", "RPBE single point of a molecule in the DFT code, with a search for lower electronic states (37 atoms): 32 s on 16 vCPUs (AMD EPYC).", "rev-vdW-DF2 single point, with a search for lower electronic states (104 atoms): 355 s on 16 vCPUs (AMD EPYC).", "optB88-vdW single point, with a search for lower electronic states (104 atoms): 550 s on 16 vCPUs (Intel Xeon).", "RPBE single point, with a search for lower electronic states (104 atoms): 293 s on 16 vCPUs (AMD EPYC).", "rev-vdW-DF2 single points on 3 structures in the DFT code, with a search for lower electronic states, 2 runs (141 atoms): 1,040 to 1,099 s each on 32 vCPUs (AMD EPYC, Intel Xeon).", "optB88-vdW single points on 3 structures in the DFT code, with a search for lower electronic states, 2 runs (141 atoms): 976 to 1,006 s each on 32 vCPUs (AMD EPYC).", "RPBE single points on 3 structures in the DFT code, with a search for lower electronic states, 2 runs (141 atoms): 773 to 1,108 s each on 32 vCPUs (AMD EPYC).", "r²SCAN+rVV10 force constants by finite differences in the DFT code, 3 runs (141 atoms): 4,130 to 6,277 s each on 32 vCPUs (AMD EPYC, Intel Xeon).", "r²SCAN+rVV10 force constants by finite differences in the DFT code, 9 runs (37 to 141 atoms): 351 to 6,111 s each on 16 vCPUs (AMD EPYC, Intel Xeon).", "rev-vdW-DF2 single point, with a search for lower electronic states (141 atoms): 274 s on 32 vCPUs (Intel Xeon).", "optB88-vdW single point, with a search for lower electronic states (141 atoms): 337 s on 32 vCPUs (AMD EPYC).", "RPBE single point, with a search for lower electronic states (141 atoms): 280 s on 32 vCPUs (AMD EPYC)."]}